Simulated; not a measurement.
{"formula": "AgHgSbSe2", "space_group": "P2_1/m", "property": "refractive index and optical absorption", "method": {"name": "r²SCAN+rVV10 by independent particles, moved to HSE06's gap, without excitons, local fields, phonons or spin–orbit coupling", "program": "dft", "known_error": "In our tests on 54 crystals with direct gaps over 1.2 eV, it missed the refractive index measured below the gap by 3% on average, while Abbe numbers were about a quarter too high, and absorption near the edge was often only half the measured."}, "notes": ["If p, d or f levels of Hg and Sb form a band edge, spin–orbit coupling mixes them, which can brighten a weak or forbidden transition, though not one that parity forbids, and can shrink the spread between polarisations.", "The onsets share the error of HSE06's gap. In our tests on 80 compounds of Cu or Ag, HSE06 missed the measured gap by 0.35 eV on average, and was usually too narrow.", "Coordinates of k are in the reciprocal axes of the conventional cell.", "The remaining notes are on the crystal's structure and ground state.", "r²SCAN+rVV10 puts Cu's and Ag's filled d levels too high, so such a compound's gap is typically 0.6 to 1.1 eV too narrow, and can close."], "caution": "The crystal's structure or ground state is in some doubt; see the notes after the results.", "values": {"refractive_index_at_long_wavelengths": 4.16, "electronic_permittivity": 17.3, "refractive_index_at_589_nm": 3.35, "refractive_index_at_589_nm_by_polarisation": {"along b": 3.1, "at 44° from c": 3.34, "at 37° from a": 3.8}, "birefringence_at_long_wavelengths": 1.718, "birefringence_at_589_nm": 0.696, "abbe_number": null, "onset_of_direct_absorption_at_1_per_μm_eV": 0.76, "onset_above_band_gap_eV": 0.34, "onset_of_direct_absorption_at_10_per_μm_eV": 1.05, "direct_absorption_at_589_nm_per_μm": 34, "efficiency_of_an_ideal_solar_cell_0.5_μm_thick_by_direct_absorption_percent": 8.9}, "structure": {"cell": {"a": 5.651, "b": 5.695, "c": 8.904, "beta": 97.4}, "sites": [["Ag", "2e", 0.074, 0.25, 0.1286], ["Hg", "2e", 0.5443, 0.25, 0.0712], ["Sb", "2e", 0.2049, 0.25, 0.6331], ["Se", "2e", 0.8761, 0.25, 0.3958], ["Se", "2e", 0.9081, 0.25, 0.8275]], "relaxed_in": "r²SCAN+rVV10", "starting_structure": "a calculated one from the Alexandria database"}, "ground_state": {"method": "r²SCAN+rVV10", "program": "dft", "energy_above_hull_meV_per_atom": 128, "magnetic_order": "none"}, "notes_on_the_results": {"notes": ["Every transition is moved up by 0.29 eV, which makes the least direct gap 0.74 eV, as in HSE06. The band gap in HSE06 is 0.42 eV, and without phonons nothing is absorbed between the two.", "The transition across r²SCAN+rVV10's least direct gap, at a point near k = (0.5, 0.39, −0.49), is weak: its Kane energy 2|p|²/m is 0.53 eV, as a mean over polarisations. The first transition at that point whose mean Kane energy is 1 eV or more lies 1.29 eV higher.", "Some polarisation reaches 1 per μm at 0.74 eV, and at 1.07 eV all of them do, a spread of 0.33 eV. The first polarisation lies at 11° from c and the last nearly perpendicular to the bc plane, 87° apart.", "Up to 8 eV, the mean ε₂, smoothed, has peaks of 18 at 1.4 eV and 15 at 2.5 eV.", "Light of 589 nm lies above the direct gap, so the index there is the real part of a complex one, which we haven't tested and which can change fast with the wavelength. The mean index doesn't rise from 656 nm to 486, where it is 3.86 and 3.49, so it has no Abbe number.", "Sunlight (AM1.5G) offers 66.8 mA/cm² above the band gap of 0.42 eV, of which a film 500 nm thick on a mirror, with no reflection at its front, absorbs 56.7 by direct transitions. With only the radiative loss of a perfect absorber with that gap, a film's efficiency would be 8.9%.", "Spin–orbit coupling, which is left out, narrows the band gap by 0.08 eV, but hardly changes the least direct one.", "The remaining notes are on the crystal's structure and ground state.", "Started from a learned potential's guess instead, DFT relaxes the crystal into another form, with space group P2_1/m and 24.63 Å³ per atom, which is 86 meV per atom lower, and which the energy above the hull doesn't count."]}, "run_times": {"this_property": ["HSE06 single point with band energies, 3 runs (10 atoms, 60 k-points): from 54 s (bands at 12 k-points) to 76 s (bands at 14 k-points) on 16 vCPUs (AMD EPYC), summing to 3.1 min.", "HSE06 single point (10 atoms, 60 k-points): 2.8 min on 16 vCPUs (AMD EPYC).", "r²SCAN+rVV10 single point with independent-particle optics, 2 runs (10 atoms, 120 k-points): 50 s (1 k-point for the optics, 14 empty bands) and 40 min (51 empty bands) on 4 vCPUs (AMD EPYC).", "Together these used 4.3 vCPU-hours."]}}